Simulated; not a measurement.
{"formula": "MgIn2F4", "space_group": "I4/mmm", "property": "refractive index and optical absorption", "method": {"name": "r²SCAN by independent particles, moved to HSE06's gap, without excitons, local fields, phonons or spin–orbit coupling", "program": "dft", "known_error": "In our tests on 54 crystals with direct gaps over 1.2 eV, it missed the refractive index measured below the gap by 3% on average, while Abbe numbers were about a quarter too high, and absorption near the edge was often only half the measured."}, "notes": ["Local fields would lower the index and the absorption most for light polarised perpendicular to its layers. In our tests on four layered semiconductors, that index less the one within the layers was 0.2 to 0.6 too high, so a large birefringence may be half the real one, and a small one many times too small or of the wrong sign.", "The onsets share the error of HSE06's gap. In our tests on 31 oxides and halides of Zn, Cd, Ga, In, Ge, Sn or Sb, HSE06's gap was nearly always narrower than the measured one, by 0.55 eV on average.", "Coordinates of k are in the reciprocal axes of the conventional cell.", "The remaining notes are on the crystal's structure and ground state.", "The gap of a halide in r²SCAN is typically 25 to 35% too narrow, by our tests."], "values": {"refractive_index_at_long_wavelengths": 2.01, "electronic_permittivity": 4.04, "refractive_index_at_589_nm": 2.14, "refractive_index_at_589_nm_by_polarisation": {"across c": 2.16, "along c": 2.09}, "birefringence_at_long_wavelengths": 0.049, "birefringence_at_589_nm": 0.069, "abbe_number": 9.9, "onset_of_direct_absorption_at_1_per_μm_eV": 3.43, "onset_above_band_gap_eV": 0.05, "onset_of_direct_absorption_at_10_per_μm_eV": 3.53, "direct_absorption_at_589_nm_per_μm": 0, "efficiency_of_an_ideal_solar_cell_0.5_μm_thick_by_direct_absorption_percent": 1.5}, "structure": {"cell": {"a": 3.931, "c": 14.96}, "sites": [["Mg", "2a", 0, 0, 0], ["In", "4e", 0, 0, 0.3519], ["F", "4c", 0, 0.5, 0], ["F", "4e", 0, 0, 0.1316]], "relaxed_in": "r²SCAN", "starting_structure": "a calculated one from the Alexandria database"}, "ground_state": {"method": "r²SCAN", "program": "dft", "energy_above_hull_meV_per_atom": 115, "magnetic_order": "none"}, "notes_on_the_results": {"notes": ["Every transition is moved up by 0.54 eV, which makes the least direct gap 3.43 eV, as in HSE06. The band gap in HSE06 is 3.38 eV, and without phonons nothing is absorbed between the two.", "The transition across r²SCAN's least direct gap, at a point near k = (0.44, 0, 1), is allowed: its Kane energy 2|p|²/m is 3.57 eV, as a mean over polarisations (5.4 across c and 0.00 along c).", "Some polarisation reaches 1 per μm at 3.43 eV, and at 3.70 eV all of them do, a spread of 0.27 eV. By axis, it is first reached at 3.43 eV across c and 3.70 eV along c.", "Up to 10 eV, the mean ε₂, smoothed by 0.1 eV, has peaks of 7.9 at 4.5 eV and 4.2 at 7.2 eV."]}, "run_times": {"this_property": ["HSE06 single point with band energies (7 atoms, 72 k-points, bands at 3 k-points): 7 s on 16 vCPUs (Intel Xeon).", "r²SCAN single point with independent-particle optics (7 atoms, 147 k-points, 57 bands, k·p interpolation between the k-points): 19 s on 4 vCPUs (Intel Xeon).", "r²SCAN single point with independent-particle optics (7 atoms, 147 k-points, 1 k-point for the optics, 13 empty bands): 7 s on 4 vCPUs (Intel Xeon).", "Together these used 3.6 vCPU-minutes."]}}